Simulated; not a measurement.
{"formula": "AgCd2GaSe4", "space_group": "I-42m", "property": "shifts of the vibrations at Γ with pressure", "method": {"name": "harmonic modes at Γ, from force constants by displacements in r²SCAN+rVV10, in cells with 2% less and more volume, with the shape and atoms relaxed", "program": "The DFT code, with our own scripts for the modes and their slopes", "known_error": "In our tests on 14 insulators without moments, half of 62 measured slopes, all under 10 cm⁻¹ per GPa, were met within 0.4, and nine in ten within 1.1."}, "notes": ["A Grüneisen parameter is −d ln ν/d ln V, and a slope is that times the frequency over the bulk modulus, both at zero pressure and 0 K.", "Under 50 cm⁻¹ neither a Grüneisen parameter nor a slope counts as a value, since a small error in the forces can change them much.", "In our tests, two codes' Grüneisen parameters differed by up to 0.15 for lines above 170 cm⁻¹, and mostly by up to 0.4 for those from 90 to 150, and none under 90 was compared. For a line near 90 cm⁻¹ that pressure softens fast, they were −5.9 and −4.4.", "Polar modes are taken at their transverse frequencies.", "The remaining notes are on the crystal's structure and ground state.", "r²SCAN+rVV10 puts Cu's and Ag's filled d levels too high, so such a compound's gap is typically 0.6 to 1.1 eV too narrow, and can close."], "values": {"highest_mode_slope_cm-1_per_GPa": 6.7, "highest_mode_gruneisen_parameter": 1.58, "least_gruneisen_parameter_of_modes_from_50_cm-1": -0.6, "modes": [{"frequency_cm-1": 29, "symmetry": "E", "allowed_in": "Raman and infrared", "gruneisen_parameter": null, "slope_cm-1_per_GPa": null, "kinetic_energy_and_motion": "Ag 39%, Cd 31%, Se 30%"}, {"frequency_cm-1": 50, "symmetry": "B1", "allowed_in": "Raman", "gruneisen_parameter": null, "slope_cm-1_per_GPa": null, "kinetic_energy_and_motion": "Cd 78%, Se 22%"}, {"frequency_cm-1": 51, "symmetry": "B2", "allowed_in": "Raman and infrared", "gruneisen_parameter": -0.2, "slope_cm-1_per_GPa": -0.2, "kinetic_energy_and_motion": "Ag 67%, Se 15%"}, {"frequency_cm-1": 70, "symmetry": "E", "allowed_in": "Raman and infrared", "gruneisen_parameter": -0.6, "slope_cm-1_per_GPa": -0.8, "kinetic_energy_and_motion": "Cd 53%, Se 28%, Ga 18%"}, {"frequency_cm-1": 125, "symmetry": "E", "allowed_in": "Raman and infrared", "gruneisen_parameter": 2.1, "slope_cm-1_per_GPa": 4.6, "kinetic_energy_and_motion": "Ag 40%, Cd 27%, Se 23%"}, {"frequency_cm-1": 146, "symmetry": "B2", "allowed_in": "Raman and infrared", "gruneisen_parameter": 1.1, "slope_cm-1_per_GPa": 2.7, "kinetic_energy_and_motion": "Se 46%, Ga 23%, Ag 16%"}, {"frequency_cm-1": 157, "symmetry": "B2", "allowed_in": "Raman and infrared", "gruneisen_parameter": 1.7, "slope_cm-1_per_GPa": 4.6, "kinetic_energy_and_motion": "Cd 50%, Se 47%"}, {"frequency_cm-1": 158, "symmetry": "A1", "allowed_in": "Raman", "gruneisen_parameter": 1.6, "slope_cm-1_per_GPa": 4.3, "kinetic_energy_and_motion": "Se 100%"}, {"frequency_cm-1": 169, "symmetry": "A2", "allowed_in": "neither Raman nor infrared", "gruneisen_parameter": 1.4, "slope_cm-1_per_GPa": 4.1, "kinetic_energy_and_motion": "Se 100%"}, {"frequency_cm-1": 175, "symmetry": "E", "allowed_in": "Raman and infrared", "gruneisen_parameter": 1.87, "slope_cm-1_per_GPa": 5.7, "kinetic_energy_and_motion": "Se 63%, Cd 28%"}, {"frequency_cm-1": 185, "symmetry": "E", "allowed_in": "Raman and infrared", "gruneisen_parameter": 1.63, "slope_cm-1_per_GPa": 5.3, "kinetic_energy_and_motion": "Se 66%, Cd 29%"}, {"frequency_cm-1": 199, "symmetry": "A1", "allowed_in": "Raman", "gruneisen_parameter": 1.29, "slope_cm-1_per_GPa": 4.5, "kinetic_energy_and_motion": "Se 100%"}, {"frequency_cm-1": 203, "symmetry": "B1", "allowed_in": "Raman", "gruneisen_parameter": 1.66, "slope_cm-1_per_GPa": 5.9, "kinetic_energy_and_motion": "Se 78%, Cd 22%"}, {"frequency_cm-1": 237, "symmetry": "B2", "allowed_in": "Raman and infrared", "gruneisen_parameter": 1.45, "slope_cm-1_per_GPa": 6.0, "kinetic_energy_and_motion": "Ga 52%, Se 48%; stretches Ga–Se"}, {"frequency_cm-1": 242, "symmetry": "E", "allowed_in": "Raman and infrared", "gruneisen_parameter": 1.58, "slope_cm-1_per_GPa": 6.7, "kinetic_energy_and_motion": "Ga 54%, Se 46%; stretches Ga–Se"}], "bulk_modulus_GPa": 57, "percent_change_of_axes_for_1_percent_of_volume": {"a": 0.29, "c": 0.41}}, "structure": {"cell": {"a": 6.053, "c": 11.533}, "sites": [["Ag", "2a", 0, 0, 0], ["Cd", "4d", 0, 0.5, 0.25], ["Ga", "2b", 0, 0, 0.5], ["Se", "8i", 0.2334, 0.2334, 0.383]], "relaxed_in": "r²SCAN+rVV10", "starting_structure": "a calculated one from the Alexandria database"}, "ground_state": {"method": "r²SCAN+rVV10", "program": "dft", "energy_above_hull_meV_per_atom": 2, "magnetic_order": "none"}, "notes_on_the_results": {"notes": ["A separate calculation of its harmonic spectrum, by frozen waves, found no imaginary mode at its own wavevectors."]}, "run_times": {"this_property": ["r²SCAN+rVV10 relaxation in a fixed cell, 7 runs (8 atoms, 200 k-points): from 8 s to 13 s (both of those: 3 steps) on 16 vCPUs (AMD EPYC), summing to 68 s.", "r²SCAN+rVV10 finite-difference Γ-point phonons with their ground state, 4 runs (8 atoms): from 66 s (5×5×5 k-mesh) to 2.9 min (432 k-points) on 16 vCPUs (AMD EPYC), summing to 9.2 min.", "Together these used 2.8 vCPU-hours."]}}